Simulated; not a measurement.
{"formula": "Yb2CdS4", "space_group": "Fd-3m", "property": "a calculation that gave no result", "of": "relaxed structure and ground state", "method": {"name": "r²SCAN", "program": "ABINIT 10.8.3", "in_general": "The crystal is relaxed with density functional theory in ABINIT, a plane-wave PAW code, using r²SCAN, a meta-GGA functional, with spin. DFT starts from a learned potential's guess (PET-MAD or PET-OMat) where that lies near the starting structure, and from the starting structure too where the guess goes far. A few collinear magnetic orders are tried wherever a moment survives, and the relaxation keeps the starting symmetry unless such an order lowers it. All this is at 0 K, for perfectly ordered crystals, without zero-point energy, spin–orbit coupling, a Hubbard U or long-range dispersion forces. ABINIT's PAW files are the JTH set, which was made with PBE."}, "notes": ["Its times may leave out other runs that it had begun."], "structure": {"relaxed_in": null, "starting_structure": "a calculated one from the Materials Project", "before_relaxation": {"space_group": "Fd-3m", "origin_choice": 2, "cell": {"a": 11.348}, "sites": [["Yb", "16c", 0, 0, 0], ["Cd", "8b", 0.375, 0.375, 0.375], ["S", "32e", 0.2451, 0.2451, 0.2451]]}}, "notes_on_the_results": {"notes": ["The electrons did not reach self-consistency."]}, "run_times": {"this_calculation": ["ABINIT, r²SCAN single point (14 atoms, 16 k-points, spin-polarised, light settings): 50 min on 16 vCPUs (AMD EPYC).", "The learned potential PET-OMat, finite-difference Hessian to precondition DFT's relaxation (14 atoms): 10 s on 4 vCPUs (AMD EPYC).", "ABINIT, r²SCAN relaxation, with its SCF unconverged, 2 runs (14 atoms, 4×4×4 k-mesh, spin-polarised): 3.4 to 4.5 h each on 16 vCPUs (AMD EPYC).", "ABINIT, check of an input that wasn't run, unfinished: 1 s on 16 vCPUs (AMD EPYC).", "Together these used 141 vCPU-hours."]}}